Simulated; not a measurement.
{"formula": "In2Al", "space_group": "C2/c", "property": "plasma frequency and Fermi velocity", "method": {"name": "r²SCAN", "program": "The DFT code and BoltzTraP2 26.3.1", "known_error": "In our tests on 28 metals, its plasma frequencies missed the measured ones by 13% in the median and were mostly too high, most of all in the magnets Fe and FeSn, at 1.7 and 2.6 times the measured."}, "notes": ["BoltzTraP2 interpolated the bands from 3161 irreducible k-points. The sums over the Fermi surface are at 300 K, without spin–orbit coupling. The plasma frequency is Drude's, unscreened. All electrons are taken to have one mean free path λ, which isn't calculated. Correlations that make electrons heavier are left out."], "structure": {"cell": {"a": 8.993, "b": 7.072, "c": 5.562, "beta": 127.61}, "sites": [["In", "8f", 0.1552, 0.1542, 0.1562], ["Al", "4e", 0, 0.5005, 0.25]], "relaxed_in": "r²SCAN", "starting_structure": "a calculated one from the Alexandria database"}, "values": {"plasma_frequency_eV": 8.75, "rms_fermi_velocity_1e5_m_per_s": 13.1, "resistivity_times_mean_free_path_1e-16_ohm_m2": 8.71, "lowest_plasma_frequency_eV": 8.66, "highest_plasma_frequency_eV": 8.87, "resistivity_times_mean_free_path_along_best_axis_1e-16_ohm_m2": 8.64, "resistivity_times_mean_free_path_along_worst_axis_1e-16_ohm_m2": 8.79}, "ground_state": {"method": "r²SCAN", "program": "dft", "energy_above_hull_meV_per_atom": 99, "magnetic_order": "none"}, "notes_on_the_results": {"notes": ["The plasma frequency is 8.87 eV at 4° from c, 8.73 at 4° from the normal to the bc plane and 8.66 along b, with a root mean square of 8.75. On their own k-mesh, these sums have 0.40 states per eV and atom at the Fermi level.", "The resistivity times λ is 8.64 × 10⁻¹⁶ Ω m² at 7° from [10−1], 8.69 at 25° from [101] and 8.79 along b, with a harmonic mean of 8.71.", "The remaining notes are on the crystal's structure and ground state.", "The crystal's structure is within 0.1 Å of space group I4/mcm."]}, "run_times": {"this_property": ["r²SCAN single point with band energies, 8 runs (6 atoms, 7×7×7 k-mesh): from 5 s (bands at 165 k-points) to 21 s (bands at 1,580 k-points) on 16 vCPUs, summing to 83 s.", "BoltzTraP2, band interpolation and Boltzmann transport, 4 runs (6 atoms, 7 bands): from 15 s (165 irreducible k-points) to 60 s (3,161 irreducible k-points) on 4 vCPUs (Intel Xeon), summing to 1.9 min.", "Together these used 30 vCPU-minutes."]}}